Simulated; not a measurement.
{"formula": "Pu2Au3Al4Si2", "space_group": "Cmmm", "property": "electric field gradients and quadrupole couplings", "method": {"name": "r²SCAN", "program": "dft", "known_error": "These runs use the DFT code's usual PAW data, as the ground state did."}, "notes": ["The gradients are for atoms at rest. Vzz is the tensor's principal value of largest size. A coupling is the size of eQVzz/h, for the isotope's tabulated quadrupole moment Q (Stone, IAEA, INDC(NDS)-0833, 2021). A site's number counts its element's sites in the structure's order.", "Spin–orbit coupling is left out, which can move the gradients at and beside Pu and Au. In our tests it moved some heavy elements' by next to nothing, and Bi's in Bi₂Se₃ by over half.", "The gradients are those of the magnetic state, whose order, uneven filling of the orbitals or slight distortion can give a site a gradient or an asymmetry that the structure's symmetry forbids. Where it makes a site's atoms differ, the largest is given. An NQR line leaves out the hyperfine field of that order, which would split it.", "The remaining notes are on the crystal's structure and ground state.", "A partly filled 5f shell has several states in r²SCAN, and a calculation can end in one that is up to 0.1 eV per atom above the lowest, with another gap and another ranking of the magnetic orders. In our tests, r²SCAN's volumes for metals with moments on plutonium ran from 6% too small to 10% too large.", "The ground state's moments on plutonium are the spins alone, without the orbital moments that spin–orbit coupling brings. The real moments on plutonium, and their order, may be quite different, and in many such metals they vanish.", "DFT can miss strong correlation in the 5f bands of plutonium, so the real states at the Fermi level may be quite different.", "r²SCAN can give a metal moments that are too large, or that the real one lacks, and can choose the wrong order."], "caution": "Some of these results are doubtful; see the notes after them.", "structure": {"cell": {"a": 4.19, "b": 24.023, "c": 4.232}, "sites": [["Pu", "4i", 0, 0.1806, 0], ["Au", "2a", 0, 0, 0], ["Au", "4j", 0, 0.3761, 0.5], ["Al", "4i", 0, 0.4366, 0], ["Al", "4j", 0, 0.0624, 0.5], ["Si", "4j", 0, 0.2747, 0.5]], "relaxed_in": "r²SCAN", "starting_structure": "a guess, made by putting other elements into another crystal's structure, and relaxing or resizing it with learned potentials"}, "values": {"sites": {"Pu": {"Vzz_1e21_V_per_m2": null}, "Au1": {"Vzz_1e21_V_per_m2": 8.94, "asymmetry": 0.03, "Vzz_axis": "along b", "isotope": "197Au", "quadrupole_coupling_size_MHz": 118, "highest_NQR_line_MHz": 59.1}, "Au2": {"Vzz_1e21_V_per_m2": -7.58, "asymmetry": 0.38, "Vzz_axis": "towards a neighbouring Si", "isotope": "197Au", "quadrupole_coupling_size_MHz": 100, "highest_NQR_line_MHz": 51.3}, "Al1": {"Vzz_1e21_V_per_m2": -0.42, "asymmetry": 0.95, "isotope": "27Al", "quadrupole_coupling_size_MHz": 1.5, "highest_NQR_line_MHz": 0.401}, "Al2": {"Vzz_1e21_V_per_m2": -0.48, "asymmetry": 0.83, "isotope": "27Al", "quadrupole_coupling_size_MHz": 1.69, "highest_NQR_line_MHz": 0.46}, "Si": {"Vzz_1e21_V_per_m2": 3.01, "asymmetry": 0.16}}}, "ground_state": {"method": "r²SCAN", "program": "dft", "energy_above_hull_meV_per_atom": 0, "magnetic_order": "antiferromagnetic"}, "notes_on_the_results": {"notes": ["In 10²¹ V/m², Vzz comes out as −19.5 (asymmetry 0.80) at Pu. That isn't given as a value, since the f shell may be partly filled, and this calculation can't be relied on for which of its orbitals are filled.", "At Au1, a coarser mesh of k-points changes the gradient by 7%.", "By Löwdin's projections in the DFT code, Au1's d orbitals hold 9.50 electrons, and dxy + dx²−y² − (dxz + dyz)/2 − dz² is −0.01, with z along the axis of Vzz; Au2's d orbitals hold 9.49 electrons, and dxy + dx²−y² − (dxz + dyz)/2 − dz² is +0.03, with z along the axis of Vzz. These counts move charge from anions to cations, so they compare only between sites with like neighbours, and to about 0.03 electron. A positive imbalance makes Vzz more positive, but uneven p orbitals, which aren't counted, often outweigh it.", "The gradient at Au1 and Au2 is less sure than the known error says. Those of linear gold(I) were 11 to 38% too small, and those of square-planar gold(III) up to 1.9 mm/s off, most of all where the measured one is near zero.", "At Al1, Al2 and Si, a coarser mesh of k-points may change the gradient by up to a quarter, or by 0.04 × 10²¹ V/m² where it is small.", "Where the asymmetry is near 1, Vzz's sign and axis say little.", "The remaining notes are on the crystal's structure and ground state.", "In its magnetic order, a distortion shifts atoms by up to 0.02 Å, which is averaged out in the structure that is given."]}, "run_times": {"this_property": ["r²SCAN single point with electric field gradients, with its SCF unconverged, 3 runs (22 atoms, 448 k-points, spin-polarised): 3.9 to 9.9 min each on 16 vCPUs (Intel Xeon), summing to 20 min.", "r²SCAN search for the lowest filling of the orbitals with electric field gradients (22 atoms, 448 k-points, spin-polarised): 23 min on 16 vCPUs (Intel Xeon).", "r²SCAN single point with electric field gradients on a coarser k-mesh as a check, with its SCF unconverged, 3 runs (22 atoms, 210 k-points, spin-polarised): 7.5 to 11 min each on 16 vCPUs (Intel Xeon), summing to 28 min.", "r²SCAN search for the lowest filling of the orbitals with electric field gradients on a coarser k-mesh as a check (22 atoms, 210 k-points, spin-polarised): 7.0 min on 16 vCPUs (Intel Xeon).", "r²SCAN single point (22 atoms, 210 k-points, spin-polarised): 1.7 min on 16 vCPUs (Intel Xeon).", "Together these used 21 vCPU-hours."]}}